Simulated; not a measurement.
{"fragment": "Si2H6", "formula": "Si2H6", "face": "Rh(211)", "about": "Part of a network of reactions for the thermal atomic layer deposition of Rh on itself. The slab was cut from the crystal at rev-vdW-DF2's lattice (a = 3.811 Å), and is 8.4 Å thick, with its lowest 50% of atoms held. It has (111) terraces three atoms wide, between (100) steps. In rev-vdW-DF2's tests of this slab with Cl, CO and an adatom, a finer k-mesh than the energies' moved an energy of adsorption by up to 0.02 eV (1.3%), a wider cell (where the site was the same) by 0.006 eV (0.4%), and more held layers by 0.03 eV (1.7%), where the percentages are of those energies' mean size. The clean slab has no moment in rev-vdW-DF2, but r²SCAN+rVV10 has a magnetic state that is 2 meV an atom lower, which isn't used.", "method": "Plane-wave PAW DFT. rev-vdW-DF2 made the structures and vibrations, from starts that learned potentials proposed, and r²SCAN+rVV10, optB88-vdW and RPBE are single points on those structures. optB88-vdW is close kin to rev-vdW-DF2, so their agreement shows little, and RPBE has no dispersion, so it binds large fragments too weakly. A star marks what is adsorbed. Each fragment is alone in its cell on a clean face, where a film that grows is crowded and rough. Energies are electronic, with no zero-point energy unless they say so. The slab is Rh72, with its lowest 36 atoms held, in a cell of 1.07 nm² by 25 Å, with a dipole correction. Its k-mesh is 2×2 shifted for structures and 3×3 for energies, which are extrapolated from a Gaussian smearing of 0.2 eV. Each energy had a search for lower electronic states. rev-vdW-DF2's also tested for a magnet, and the other methods have spin only where it found one. Free molecules and solids were relaxed in rev-vdW-DF2 too, in cells and meshes of their own, and each method has one cutoff for them and the slab. Atoms count as bonded within 1.22 times the sum of their covalent radii plus 0.1 Å, and hollows of different stacking aren't told apart. Wavenumbers are with the slab held still, so by the reduced mass the stretch of a bond to one of its atoms is too low, by up to about half where that atom is much the lighter.", "search": "The learned potential PET-MAD relaxed 40 starts, which were made by bringing the free molecule down onto the face, so a form that lies behind a barrier isn't among them. Another learned potential relaxed 96 more starts. DFT relaxed 2 of the proposed structures.", "known_errors": ["Against 9 binding energies of H, O and small molecules on Ru, Rh and Ir, derived from measurements, the mean absolute error was 0.33 eV (29% of the mean size) in rev-vdW-DF2, 0.49 (43%) in r²SCAN+rVV10, 0.33 (29%) in optB88-vdW and 0.29 (25%) in RPBE. In rev-vdW-DF2, all of them were too strong. RPBE's error is mostly that of NH₃ and two alkanes, which it binds too weakly or not at all. In rev-vdW-DF2, 7 differences between them of over 0.2 eV (0.61 on average) were 25% off, and 100% had the right sign. So rev-vdW-DF2 missed our pass mark (0.2 eV and 25%, with differences under 50% off and 85% right in sign). Trends between faces are barely tested. No measured case had a halogen, a precursor or a large ligand, or was on Mo or a compound.", "A random 75 early fragments were searched again, about three times as hard and from another seed. In rev-vdW-DF2 that found a state over 0.1 eV lower (3% of a mean formation energy) in 6 of them, by at most 0.8 eV. The larger ones among them had had about 50 to 65 starts on PET-MAD, where later ones have 112."], "first_starts_that_became_something_else_on_PET-MAD": {"SiHSiH* + 4 H*": 13, "2 SiH* + 4 H*": 12, "SiH3Si* + 3 H*": 8, "SiH2* + SiH* + 3 H*": 3, "others": 4}, "outcome": "No minimum was found in which it stays whole. In rev-vdW-DF2 the lowest of its starts relaxed to 2 SiH* + 4 H*.", "run_times": ["a search for a fragment's poses with the learned potential PET-MAD (80 atoms): 268 s on 16 vCPUs (AMD EPYC).", "relaxations with a learned potential, and not DFT (80 atoms): 24 s on one shared H100.", "rev-vdW-DF2 relaxation of a slab, 3 runs (72 to 80 atoms): 34 to 1,136 s each on 16 vCPUs (AMD EPYC, Intel Xeon).", "rev-vdW-DF2 single point on a slab, with a search for lower electronic states, 2 runs (72 atoms): 25 to 363 s each on 16 vCPUs (AMD EPYC).", "r²SCAN+rVV10 single point on a slab, with a search for lower electronic states (72 atoms): 122 s on 16 vCPUs (AMD EPYC).", "optB88-vdW single point on a slab, with a search for lower electronic states (72 atoms): 38 s on 16 vCPUs (AMD EPYC).", "RPBE single point on a slab, with a search for lower electronic states (72 atoms): 29 s on 16 vCPUs (AMD EPYC)."]}